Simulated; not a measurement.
{"formula": "Rh5IrGa6", "space_group": "Immm", "property": "Bader charges", "method": {"name": "r²SCAN, with Bader's analysis of the density", "program": "our DFT code", "known_error": "In our tests on over 100 crystals, our DFT code's and VASP's mean charges of an element differed by 0.01 e in the median, and by about 0.3 e at most, in perchlorates, where our DFT code's match a calculation with all the electrons."}, "notes": ["Sites are numbered by element in the order of the structure's list, and are given only where an element's atoms differ by 0.05 e or more.", "A Bader charge is not an oxidation state: in a salt it's usually smaller, and in an alloy it also counts how the atoms share the space.", "Our own script averages the atoms' charges, and gives any maximum of the density on a bond between two like atoms of a non-metal or metalloid to those atoms.", "Electrons between the atoms, as in an electride, count as an atom's unless the density has a maximum there.", "The values leave out spin–orbit coupling."], "values": {"mean_charges_e": {"Rh": -0.64, "Ir": -1.01, "Ga": 0.7}, "charges_of_unlike_sites_e": {"Rh1": -0.62, "Rh2": -0.62, "Rh3": -0.68}, "mean_basin_volumes_Å3": {"Rh": 16.2, "Ir": 18.5, "Ga": 10.6}}, "structure": {"cell": {"a": 4.257, "b": 6, "c": 12.771}, "sites": [["Rh", "2a", 0, 0, 0], ["Rh", "4i", 0, 0, 0.334], ["Rh", "4j", 0.5, 0, 0.1675], ["Ir", "2d", 0.5, 0, 0.5], ["Ga", "4h", 0, 0.252, 0.5], ["Ga", "8l", 0, 0.249, 0.1672]], "relaxed_in": "r²SCAN", "starting_structure": "a calculated one from the Alexandria database"}, "ground_state": {"method": "r²SCAN", "program": "our DFT code", "energy_above_hull_meV_per_atom": 0, "magnetic_order": "none"}, "run_times": {"this_property": ["Our DFT code, r²SCAN single point with Bader charges (12 atoms, 540 k-points): 47 s on 4 vCPUs (AMD EPYC)."]}}